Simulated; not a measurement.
{"material": "amorphous SiO₂/largely crystalline HfO₂ with an oxide layer of 50% La and 50% Ta", "family": "dipole layers between amorphous silica and largely crystalline hafnia", "design": {"dopant": "La", "codopant": "Ta", "share": 50}, "added_cations_1e14_per_cm2": {"La": 3.63, "Ta": 3.63}, "method": "Learned potentials made this structure. NEP89 quenched the two films, and PET-MAD relaxed them, and then, with every mass set to 25 u, melted the middle of the stack at 5000 K, held it at 3200 K for 4.5 ps, cooled it to 1400 K in 9 ps and then to 100 K, and relaxed it. r²SCAN at 500 eV (PAW, Γ point, dipole correction) then relaxed it for up to 12 steps, towards 0.12 eV/Å. Atoms tagged 0 stayed where the potentials put them, and those tagged 2 moved as one body. The undoped stacks' and crystalline oxides' values were calculated beforehand in the DFT code, with the same PAW files. A threshold shift is the vacuum step of a blank, which is the same stack with a layer of HfO₂, less this stack's.", "check_against_measurements": "This method missed its check: for six elements, differences between mean shifts were 0.32 V off, where 0.25 was allowed and predicting no change gives 0.44. That supports a large change's direction, and not its size. The other quantities are unchecked.", "limits": "There is no silicon channel, gate metal or fixed charge, and the layer was put at the interface by hand. The potentials have no explicit long-range electrostatics. PET-MAD's energies favour large dipoles more than r²SCAN's do, so it probably exaggerates differences between layers. The slab's free faces can set its gap. The melt's height is fixed by an assumed volume for each oxide, which the added thickness mostly repeats.", "note": "This is one small glass. Its step scatters from glass to glass by 0.6 to 1.2 V, depending on the layer, so only the mean of many is a prediction. A state's shares are as the DFT code divides it among the atoms, and another division would give other shares.", "zero_of_the_shifts": "The blank only adds HfO₂ to HfO₂, which should shift nothing, yet its vacuum step lies 0.26 ± 0.05 V from that of the stack with no layer, for an unknown cause. So the zero of these shifts is unsure by about that much, and those from the blank were mostly more negative than the measured ones.", "threshold_shift_of_all_cells_V": {"mean": -0.384, "standard_error": 0.066, "cells": 128, "mean_from_the_stack_with_no_layer": -0.119}, "r2SCAN": {"vacuum_step_hafnia_less_silica_eV": -1.874, "slab_gap_eV": 3.859, "highest_filled_state_shares": {"Si": 0.03, "O": 0.94, "Hf": 0.0, "Ta": 0.0, "La": 0.03}, "lowest_empty_state_shares": {"Si": 0.0, "O": 0.34, "Hf": 0.08, "Ta": 0.57, "La": 0.01}, "threshold_shift_V": 0.394, "largest_force_left_eV_per_angstrom": 0.098, "dopants": {"La": {"effective_coordination_number": 4.68, "oxygen_bond_angstrom": 2.393, "share_of_its_oxygens_on_Si": 0.58, "share_of_its_oxygens_on_Hf": 0.16}, "Ta": {"effective_coordination_number": 4.58, "oxygen_bond_angstrom": 1.919, "share_of_its_oxygens_on_Si": 0.0, "share_of_its_oxygens_on_Hf": 0.72}}, "Si_O_Si_bridges": 44, "oxygens_on_one_Si": 8, "O_O_bonds": 0}, "structure_from_the_learned_potentials": {"cell_angstrom": [10.5, 10.5, 30.0], "elements": "Si O Si O O O O O O Si O O Si O O O Si O O O Si O O O Si O O O O O Si O Si Si Si Si Si Si O O O O O Si Si O O O Si O O Si O Si Si O O Si O Si O O O O Si O O O O O Si O O Hf O O O O O O O O Hf Hf O Hf O O Hf O O O O O O O O O Hf Hf Hf Hf Hf Hf Hf O Hf O O O O O Hf Hf Hf Hf O O O Hf O O O Hf O O O Hf O O O O O Hf Hf O O O O Hf O Hf O O Ta Ta La O Ta La O O O O O O O La O O O Ta O O La O O O", "tags": "001010011000010001111111000001010000111000110110110101100110010001101110211221221112112121212112221212111221111211212211222211222212122112121221111111111111111111111111", "positions_angstrom": [[4.132, 8.754, 6.057], [2.688, 8.373, 5.355], [10.488, 9.494, 12.374], [7.721, 10.191, 6.418], [8.968, 8.931, 12.088], [3.812, 10.216, 6.665], [1.936, 1.716, 6.175], [4.019, 3.21, 10.262], [6.641, 9.974, 11.203], [5.612, 3.394, 6.769], [0.353, 2.418, 8.265], [10.269, 0.332, 6.771], [8.254, 7.881, 8.592], [9.135, 2.949, 10.388], [8.756, 3.938, 8.027], [3.432, 5.638, 8.475], [9.342, 2.672, 8.859], [1.896, 1.827, 10.935], [2.656, 7.282, 12.626], [8.07, 2.883, 12.85], [2.285, 2.635, 14.908], [3.857, 2.479, 14.494], [6.355, 2.173, 10.611], [1.483, 6.457, 10.285], [0.407, 1.832, 6.727], [3.043, 1.366, 8.445], [9.001, 9.326, 8.575], [4.945, 4.82, 6.346], [0.233, 7.231, 5.677], [10.37, 0.632, 12.175], [9.237, 6.753, 6.115], [3.289, 7.977, 10.072], [8.638, 3.799, 6.401], [2.546, 6.866, 9.1], [3.883, 5.871, 6.92], [1.753, 7.31, 6.202], [2.092, 7.729, 11.204], [9.048, 3.618, 11.863], [4.256, 0.615, 10.65], [9.83, 2.774, 5.9], [2.514, 5.866, 6.025], [5.71, 3.415, 8.373], [1.592, 1.724, 13.674], [4.713, 1.108, 14.364], [7.04, 8.724, 6.199], [8.619, 5.216, 11.699], [0.982, 8.907, 11.213], [8.46, 1.379, 8.381], [5.613, 3.493, 9.981], [0.621, 8.997, 13.759], [4.424, 7.41, 6.945], [7.361, 8.877, 12.25], [5.634, 8.903, 5.395], [7.365, 6.053, 11.057], [0.899, 1.916, 12.23], [9.16, 6.843, 7.738], [8.917, 5.226, 5.687], [3.254, 1.761, 10.034], [7.92, 7.074, 9.927], [3.354, 1.25, 6.876], [6.888, 8.104, 7.721], [6.778, 7.263, 12.067], [7.098, 3.296, 6.104], [4.581, 2.198, 6.365], [8.854, 0.055, 7.531], [3.805, 10.239, 14.374], [0.132, 3.382, 12.311], [1.863, 7.658, 7.822], [6.248, 4.923, 10.561], [0.167, 3.313, 18.745], [5.722, 0.84, 11.329], [8.114, 7.74, 5.452], [9.153, 1.534, 24.59], [6.688, 1.519, 19.134], [8.049, 4.956, 21.052], [6.344, 1.532, 24.641], [9.154, 5.037, 24.588], [8.268, 8.503, 20.94], [1.414, 3.283, 22.829], [3.91, 8.533, 24.592], [5.357, 7.767, 15.955], [0.053, 4.917, 20.738], [1.749, 8.576, 18.95], [10.448, 10.281, 24.217], [10.437, 5.706, 17.765], [4.15, 3.316, 20.432], [3.904, 1.539, 24.587], [5.279, 5.075, 20.304], [7.782, 1.534, 23.118], [7.937, 6.657, 19.045], [3.946, 6.782, 22.632], [5.431, 8.49, 20.774], [9.16, 8.535, 24.591], [4.682, 5.203, 17.154], [9.493, 10.383, 15.454], [3.902, 5.037, 24.592], [6.343, 5.032, 24.642], [3.939, 3.29, 22.632], [6.202, 5.047, 18.371], [5.198, 6.783, 24.217], [6.823, 8.495, 19.285], [2.533, 5.035, 23.116], [9.274, 3.365, 20.523], [9.256, 6.603, 20.577], [4.155, 6.786, 20.461], [6.664, 3.284, 22.828], [10.451, 6.784, 24.213], [5.884, 1.124, 15.438], [0.601, 9.958, 19.904], [2.765, 1.527, 21.0], [7.955, 1.573, 20.856], [9.19, 3.282, 22.634], [1.373, 5.1, 19.251], [1.506, 1.535, 19.338], [7.781, 5.034, 23.117], [4.203, 10.296, 20.453], [9.193, 10.282, 22.633], [1.095, 5.034, 24.639], [1.8, 4.15, 14.88], [9.406, 10.457, 20.639], [1.094, 1.532, 24.645], [6.351, 8.535, 24.643], [6.668, 10.283, 22.825], [5.194, 3.284, 24.215], [8.23, 10.146, 19.04], [7.939, 1.261, 17.217], [6.669, 6.785, 22.831], [5.201, 10.282, 24.216], [1.418, 10.284, 22.829], [3.944, 10.28, 22.634], [2.88, 8.584, 17.24], [9.194, 6.785, 22.631], [5.532, 1.183, 12.904], [2.537, 8.535, 23.118], [2.53, 1.534, 23.118], [2.61, 3.331, 19.119], [2.783, 5.128, 20.962], [1.42, 6.785, 22.823], [8.086, 3.286, 18.786], [10.444, 3.282, 24.218], [7.62, 5.255, 16.869], [7.786, 8.534, 23.119], [1.101, 8.532, 24.64], [1.944, 1.736, 16.204], [9.369, 2.585, 17.404], [3.988, 6.989, 16.875], [1.658, 10.045, 15.567], [9.394, 3.04, 15.693], [9.168, 9.933, 17.188], [1.089, 6.085, 14.145], [2.825, 6.578, 18.789], [0.007, 1.718, 20.744], [5.51, 3.107, 18.731], [6.821, 9.277, 13.692], [5.274, 1.553, 20.666], [5.698, 10.236, 18.921], [8.046, 8.358, 17.175], [4.7, 8.123, 13.848], [0.482, 7.194, 19.793], [2.994, 6.797, 15.284], [2.849, 0.021, 18.944], [8.954, 6.531, 16.96], [0.218, 8.878, 17.435], [10.412, 0.974, 17.859], [7.843, 1.305, 14.433], [5.389, 7.117, 18.653], [9.627, 6.673, 15.28], [2.867, 8.519, 20.792]]}, "structure_after_r2SCAN": {"cell_angstrom": [10.5, 10.5, 30.0], "elements": "Si O Si O O O O O O Si O O Si O O O Si O O O Si O O O Si O O O O O Si O Si Si Si Si Si Si O O O O O Si Si O O O Si O O Si O Si Si O O Si O Si O O O O Si O O O O O Si O O Hf O O O O O O O O Hf Hf O Hf O O Hf O O O O O O O O O Hf Hf Hf Hf Hf Hf Hf O Hf O O O O O Hf Hf Hf Hf O O O Hf O O O Hf O O O Hf O O O O O Hf Hf O O O O Hf O Hf O O Ta Ta La O Ta La O O O O O O O La O O O Ta O O La O O O", "tags": "001010011000010001111111000001010000111000110110110101100110010001101110211221221112112121212112221212111221111211212211222211222212122112121221111111111111111111111111", "positions_angstrom": [[4.132, 8.754, 6.057], [2.688, 8.373, 5.355], [10.494, 9.469, 12.345], [7.721, 10.191, 6.418], [8.992, 8.883, 12.031], [3.812, 10.216, 6.665], [1.936, 1.716, 6.175], [4.036, 3.179, 10.278], [6.656, 9.93, 11.168], [5.612, 3.394, 6.769], [0.353, 2.418, 8.265], [10.269, 0.332, 6.771], [8.254, 7.881, 8.592], [9.123, 2.932, 10.387], [8.756, 3.938, 8.027], [3.432, 5.638, 8.475], [9.342, 2.672, 8.859], [1.905, 1.794, 10.929], [2.706, 7.288, 12.633], [8.078, 2.896, 12.866], [2.305, 2.592, 14.854], [3.868, 2.435, 14.408], [6.373, 2.133, 10.586], [1.505, 6.462, 10.307], [0.407, 1.832, 6.727], [3.043, 1.366, 8.445], [9.001, 9.326, 8.575], [4.945, 4.82, 6.346], [0.233, 7.231, 5.677], [10.355, 0.605, 12.151], [9.237, 6.753, 6.115], [3.31, 7.978, 10.057], [8.638, 3.799, 6.401], [2.546, 6.866, 9.1], [3.883, 5.871, 6.92], [1.753, 7.31, 6.202], [2.14, 7.736, 11.208], [9.058, 3.6, 11.86], [4.268, 0.585, 10.641], [9.83, 2.774, 5.9], [2.514, 5.866, 6.025], [5.71, 3.415, 8.373], [1.579, 1.673, 13.654], [4.738, 1.068, 14.323], [7.04, 8.724, 6.199], [8.642, 5.202, 11.688], [1.035, 8.919, 11.214], [8.46, 1.379, 8.381], [5.627, 3.462, 9.979], [0.592, 8.973, 13.748], [4.424, 7.41, 6.945], [7.384, 8.847, 12.215], [5.634, 8.903, 5.395], [7.38, 6.027, 11.045], [0.895, 1.879, 12.209], [9.16, 6.843, 7.738], [8.917, 5.226, 5.687], [3.268, 1.736, 10.033], [7.924, 7.054, 9.916], [3.354, 1.25, 6.876], [6.888, 8.104, 7.721], [6.795, 7.234, 12.059], [7.098, 3.296, 6.104], [4.581, 2.198, 6.365], [8.854, 0.055, 7.531], [3.834, 10.194, 14.357], [0.142, 3.349, 12.291], [1.863, 7.658, 7.822], [6.267, 4.888, 10.568], [0.146, 3.339, 18.848], [5.744, 0.8, 11.302], [8.114, 7.74, 5.452], [9.144, 1.557, 24.688], [6.661, 1.549, 19.24], [8.036, 4.981, 21.141], [6.336, 1.554, 24.738], [9.145, 5.059, 24.686], [8.248, 8.532, 21.044], [1.406, 3.306, 22.927], [3.901, 8.555, 24.689], [5.36, 7.772, 16.044], [0.034, 4.939, 20.849], [1.72, 8.602, 19.041], [10.44, 10.304, 24.315], [10.381, 5.741, 17.94], [4.132, 3.346, 20.524], [3.896, 1.562, 24.684], [5.257, 5.107, 20.388], [7.773, 1.556, 23.215], [7.928, 6.707, 19.133], [3.937, 6.805, 22.73], [5.423, 8.51, 20.878], [9.151, 8.557, 24.689], [4.644, 5.226, 17.249], [9.522, 10.403, 15.534], [3.893, 5.059, 24.69], [6.334, 5.055, 24.74], [3.93, 3.312, 22.729], [6.167, 5.077, 18.446], [5.19, 6.806, 24.315], [6.797, 8.523, 19.395], [2.524, 5.057, 23.213], [9.252, 3.388, 20.616], [9.244, 6.629, 20.67], [4.132, 6.812, 20.548], [6.656, 3.306, 22.926], [10.442, 6.806, 24.311], [5.891, 1.111, 15.419], [0.581, 9.982, 20.022], [2.754, 1.544, 21.098], [7.933, 1.591, 20.96], [9.182, 3.305, 22.732], [1.346, 5.128, 19.364], [1.47, 1.55, 19.45], [7.772, 5.056, 23.215], [4.176, 10.322, 20.545], [9.184, 10.304, 22.731], [1.086, 5.056, 24.736], [1.832, 4.112, 14.809], [9.377, 10.477, 20.732], [1.085, 1.555, 24.742], [6.342, 8.557, 24.741], [6.659, 10.305, 22.923], [5.185, 3.306, 24.313], [8.217, 10.158, 19.121], [7.942, 1.264, 17.282], [6.66, 6.807, 22.928], [5.192, 10.304, 24.313], [1.409, 10.306, 22.927], [3.935, 10.303, 22.732], [2.879, 8.606, 17.343], [9.185, 6.807, 22.729], [5.574, 1.129, 12.88], [2.528, 8.557, 23.215], [2.522, 1.556, 23.216], [2.583, 3.348, 19.231], [2.773, 5.155, 21.065], [1.412, 6.808, 22.921], [8.059, 3.279, 18.884], [10.436, 3.305, 24.315], [7.591, 5.276, 16.949], [7.777, 8.556, 23.216], [1.092, 8.554, 24.738], [1.984, 1.704, 16.163], [9.353, 2.604, 17.49], [3.966, 7.024, 16.953], [1.656, 10.022, 15.569], [9.402, 3.06, 15.778], [9.163, 9.956, 17.261], [1.118, 6.07, 14.14], [2.806, 6.605, 18.881], [-0.023, 1.74, 20.846], [5.483, 3.137, 18.835], [6.871, 9.249, 13.667], [5.26, 1.582, 20.762], [5.676, 10.262, 19.033], [8.054, 8.375, 17.222], [4.776, 8.076, 13.894], [0.491, 7.219, 19.937], [2.973, 6.833, 15.356], [2.823, 0.046, 19.043], [8.934, 6.55, 17.047], [0.222, 8.911, 17.529], [10.407, 1.008, 17.949], [7.871, 1.334, 14.474], [5.366, 7.146, 18.745], [9.68, 6.631, 15.395], [2.858, 8.55, 20.886]]}, "run_times": ["melt and quench of 2 cells with the learned potential PET-MAD, 64 runs (168 atoms): 2,310 to 6,753 s each on 4 vCPUs (AMD EPYC, Intel Xeon).", "r²SCAN relaxation, 128 runs (168 atoms): 128 to 709 s each on 16 vCPUs (AMD EPYC, Intel Xeon).", "HSE06 single point, 4 runs (168 atoms): 451 to 754 s each on 16 vCPUs (AMD EPYC)."]}